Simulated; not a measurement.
{"formula": "Mg4HfIn5", "space_group": "P4/mmm", "property": "relaxed structure and formation energy", "method": {"name": "r²SCAN", "program": "dft", "known_error": "On alloys and other crystals with few anions or none in our tests, it missed measured formation enthalpies by 0.05 eV per atom and volumes by 1.5% on average. Its competing phases and elements may have used any of our builds. Put on one zero, their energies agreed within 0.13 meV per atom in nine of ten, but about one magnetic run in fifty ended in another state."}, "notes": ["A learned potential took the relaxation's first steps, and DFT finished it. No distortion of lower symmetry was looked for, except any that an order of spins or orbitals brings, so the crystal may be unstable against one.", "The values with spin–orbit coupling rest on a further run, with no atom moved. All the others leave it out.", "The hull is built from a list of measured and predicted phases of these elements, in the same method. Most of those were relaxed by a learned potential and then loosely by DFT, which in a few left the potential's cell as it was.", "In our tests the cohesive energies of 22 transition metals missed by 0.4 eV per atom on average, and a compound carries its elements' errors in proportion.", "The states at the Fermi level are averaged over about 0.1 eV.", "A label such as Mg1 counts that element's sites, in the structure's order.", "The formation energy is relative to hcp Mg, hcp Hf and tetragonal In.", "Our list of phases has no other structure of this formula, so none was compared."], "values": {"formation_energy_eV_per_atom": -0.142, "energy_above_hull_meV_per_atom": 32, "cohesive_energy_eV_per_atom": 2.66, "band_gap_eV": 0.0, "states_at_fermi_level_per_eV_per_atom": 0.43, "unenhanced_sommerfeld_coefficient_mJ_per_K2_per_mol_of_atoms": 1.02, "density_g_per_cm3": 6.33, "volume_Å3_per_atom": 22.28, "magnetic_order": "none", "formation_energy_with_spin_orbit_eV_per_atom": -0.144, "band_gap_with_spin_orbit_eV": 0.0, "states_at_fermi_level_with_spin_orbit_per_eV_per_atom": 0.44, "dimensions_of_bonding": 3, "is_polar": false, "nearest_neighbours_Å": {"Hf–In": 3.13, "Mg–In": 3.14}, "neighbours": {"Mg1": "8 In (4 at 3.14 and 4 at 3.17 Å) and 4 Mg at 3.17 Å [cuboctahedron]", "Mg2": "8 In at 3.16 Å and 4 Mg at 3.17 Å [cuboctahedron]", "Hf": "8 In at 3.13 Å and 4 Hf at 3.17 Å [cuboctahedron]", "In1": "8 Mg at 3.16 Å and 4 In at 3.17 Å [cuboctahedron]", "In2": "4 Hf at 3.13 Å, 4 Mg at 3.14 Å and 4 In at 3.17 Å [cuboctahedron]", "In3": "8 Mg (4 at 3.16 and 4 at 3.17 Å) and 4 In at 3.17 Å [cuboctahedron]"}, "lowest_mixture_of_other_formulas": [{"formula": "Mg2In", "space_group": "P-62m", "share_of_atoms": 0.45, "formation_energy_eV_per_atom": -0.13, "structure_is_from": "the Materials Project"}, {"formula": "Hf2In5", "space_group": "P4/mbm", "share_of_atoms": 0.35, "formation_energy_eV_per_atom": -0.251, "structure_is_from": "the Materials Project"}, {"formula": "MgIn", "space_group": "P4/mmm", "share_of_atoms": 0.2, "formation_energy_eV_per_atom": -0.136, "structure_is_from": "the Materials Project"}], "energy_above_that_mixture_meV_per_atom": 32}, "structure": {"cell": {"a": 3.172, "c": 22.15}, "sites": [["Mg", "2g", 0, 0, 0.198], ["Mg", "2g", 0, 0, 0.3997], ["Hf", "1a", 0, 0, 0], ["In", "1d", 0.5, 0.5, 0.5], ["In", "2h", 0.5, 0.5, 0.0989], ["In", "2h", 0.5, 0.5, 0.2992]], "relaxed_in": "r²SCAN", "before_relaxation": {"source": "a calculated one from the Alexandria database", "space_group": "P4/mmm", "cell": {"a": 3.193, "c": 22.38}, "sites": [["Mg", "2g", 0, 0, 0.1991], ["Mg", "2g", 0, 0, 0.4001], ["Hf", "1a", 0, 0, 0], ["In", "1d", 0.5, 0.5, 0.5], ["In", "2h", 0.5, 0.5, 0.0983], ["In", "2h", 0.5, 0.5, 0.2992]]}}, "notes_on_the_results": {"notes": ["No lower state came from starting with parallel or opposed spins."]}, "run_times": {"relaxation_and_ground_state": ["The learned potential PET-MAD, first guess at the structure, which DFT may not use (10 atoms): 14 s on 4 vCPUs (AMD EPYC).", "r²SCAN single point, 9 runs: from 10 s (10 atoms, 144 k-points, light settings) to 24 s (20 atoms, 72 k-points, spin-polarised, light settings) on 4 vCPUs (AMD EPYC), summing to 2.2 min.", "r²SCAN single point, 3 runs (20 atoms, spin-polarised, light settings): from 10 s (81 k-points) to 15 s (98 k-points) on 16 vCPUs (AMD EPYC), summing to 38 s.", "r²SCAN relaxation (10 atoms, 162 k-points, 4 steps): 20 s on 4 vCPUs (AMD EPYC).", "r²SCAN relaxation (10 atoms, 484 k-points, 4 steps): 9 s on 16 vCPUs (AMD EPYC).", "r²SCAN single point with band energies (10 atoms, 196 k-points, bands at 120 k-points): 11 s on 16 vCPUs (AMD EPYC).", "r²SCAN single point with density of states (10 atoms, 98 k-points, 784-point k-mesh for the density of states): 22 s on 4 vCPUs (AMD EPYC).", "r²SCAN+SOC single point with density of states (10 atoms, 98 k-points, 784-point k-mesh for the density of states): 20 s on 16 vCPUs (AMD EPYC).", "Together these used 33 vCPU-minutes."]}}